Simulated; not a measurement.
{"formula": "LaMgZnIn2", "space_group": "I-4m2", "property": "electric field gradients and quadrupole couplings", "method": {"name": "r²SCAN", "program": "dft", "known_error": "In our tests on 74 crystals, 83 quadrupole couplings of various elements lay typically 10% from the measured ones, and within 25% four times in five, though small ones can be far off."}, "notes": ["The gradients are for atoms at rest. Vzz is the tensor's principal value of largest size. A coupling is the size of eQVzz/h, for the isotope's tabulated quadrupole moment Q (Stone, IAEA, INDC(NDS)-0833, 2021).", "Spin–orbit coupling is left out, which can move the gradients at and beside In. In our tests it moved some heavy elements' by next to nothing, and Bi's in Bi₂Se₃ by over half."], "caution": "Some of these results are doubtful; see the notes after them.", "values": {"sites": {"La": {"Vzz_1e21_V_per_m2": 7.14, "asymmetry": 0.0, "isotope": "139La", "quadrupole_coupling_size_MHz": 35.6, "highest_NQR_line_MHz": 7.62}, "Mg": {"Vzz_1e21_V_per_m2": -1.08, "asymmetry": 0.0, "isotope": "25Mg", "quadrupole_coupling_size_MHz": 5.18, "highest_NQR_line_MHz": 1.55}, "Zn": {"Vzz_1e21_V_per_m2": -1.68, "asymmetry": 0.0, "isotope": "67Zn", "quadrupole_coupling_size_MHz": 4.96, "highest_NQR_line_MHz": 1.49}, "In": {"Vzz_1e21_V_per_m2": -4.04, "asymmetry": 0.35, "Vzz_axis": "at right angles to c", "isotope": "115In", "quadrupole_coupling_size_MHz": 75.5, "highest_NQR_line_MHz": 12.5}}}, "structure": {"cell": {"a": 4.52, "c": 12.109}, "sites": [["La", "2a", 0, 0, 0], ["Mg", "2c", 0, 0.5, 0.25], ["Zn", "2d", 0, 0.5, 0.75], ["In", "4e", 0, 0, 0.3853]], "relaxed_in": "r²SCAN", "starting_structure": "a calculated one from the Alexandria database"}, "ground_state": {"method": "r²SCAN", "program": "dft", "energy_above_hull_meV_per_atom": 47, "magnetic_order": "none"}, "notes_on_the_results": {"notes": ["By Löwdin's projections, In's p orbital along the axis of Vzz holds 1.05 electrons, and the two across it 0.98 each on average. These counts move charge from anions to cations, so they compare only between sites with like neighbours, and to about 0.03 electron. In our tests an imbalance of under 0.2 electron followed the gradient poorly.", "At La, Mg and Zn, a coarser mesh of k-points may change the gradient by up to a quarter, or by 0.04 × 10²¹ V/m² where it is small."]}, "run_times": {"this_property": ["r²SCAN single point with electric field gradients, 2 runs (5 atoms): 19 s (1,600 k-points) and 36 s (3,200 k-points) on 4 vCPUs (AMD EPYC).", "r²SCAN single point (5 atoms, 800 k-points): 11 s on 4 vCPUs (AMD EPYC).", "Together these used 4.4 vCPU-minutes."]}}